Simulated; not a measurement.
{"formula": "AgSbSe2", "space_group": "C2/c", "property": "Mössbauer parameters", "of": {"nucleus": "121Sb"}, "method": {"name": "r²SCAN", "program": "dft", "known_error": "In our tests its isomer shifts missed 16 measured ones by 0.5 mm/s on average, and its quadrupole couplings missed 83 measured ones of various elements, three of them Sb's, by 10% in the median."}, "notes": ["The parameters are for atoms at rest. Velocities are for the γ ray of 37.13 keV. The coupling is eQVzz, for the ground level's tabulated quadrupole moment Q of −543 mb (Stone, IAEA, INDC(NDS)-0833, 2021).", "The isomer shift is against InSb, from the density at the nucleus by a straight line that is fitted to the measured shifts of 16 sites. In our tests that line put InSb itself at +0.47 mm/s, and not at zero. How well it ranks similar crystals hasn't been tested.", "Spin–orbit coupling is left out, which can move the gradients at and beside Sb. In our tests it moved some heavy elements' by next to nothing, and Bi's in Bi₂Se₃ by over half.", "The remaining notes are on the crystal's structure and ground state.", "r²SCAN puts Cu's and Ag's filled d levels too high, so such a compound's gap is typically 0.6 to 1.1 eV too narrow, and can close."], "structure": {"cell": {"a": 8.189, "b": 8.322, "c": 7.067, "beta": 124.55}, "sites": [["Ag", "4e", 0, 0.1171, 0.25], ["Sb", "4e", 0, 0.6097, 0.25], ["Se", "8f", 0.236, 0.3978, 0.2499]], "relaxed_in": "r²SCAN", "starting_structure": "a calculated one from the Alexandria database"}, "values": {"sites": {"Sb": {"isomer_shift_mm_per_s": -5.2, "quadrupole_coupling_mm_per_s": 6.74, "Vzz_1e21_V_per_m2": -15.4, "asymmetry": 0.67, "Vzz_axis": "along b"}}}, "ground_state": {"method": "r²SCAN", "program": "dft", "energy_above_hull_meV_per_atom": 30, "magnetic_order": "none"}, "notes_on_the_results": {"notes": ["By Löwdin's projections, Sb's valence shell holds 1.85 s and 2.56 p electrons, of which the p orbital along the axis of Vzz holds 0.94 electrons, and the two across it 0.81 each on average. These counts move charge from anions to cations, so they compare only between sites with like neighbours, and to about 0.03 electron. In our tests an imbalance of under 0.2 electron followed the gradient poorly. In a few test crystals an s electron was worth about −19 mm/s of shift, and a p electron +1.", "The remaining notes are on the crystal's structure and ground state.", "The crystal lies 30 meV per atom above another structure of this formula, one built by analogy in space group C2/c too but with its atoms arranged differently."]}, "run_times": {"this_property": ["r²SCAN single point with electric field gradients (8 atoms, 200 k-points): 31 s on 4 vCPUs (Intel Xeon).", "r²SCAN single point (8 atoms, 200 k-points): 19 s on 4 vCPUs (AMD EPYC).", "Together these used 3.3 vCPU-minutes."]}}